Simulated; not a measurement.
{"formula": "TbS2", "space_group": "P2_1/c", "property": "refractive index and optical absorption", "method": {"name": "r²SCAN by independent particles, moved to HSE06's gap, without excitons, local fields, phonons or spin–orbit coupling", "program": "our DFT code"}, "notes": ["Local fields, which are strong in a molecule or a molecular ion, would lower the index most along its bonds, and can halve the birefringence. The 4f electrons of Tb are held in the core, so every transition from or to them is missing, and the real crystal can absorb light below these onsets.", "The onsets share the error of HSE06's gap. In our tests on six semiconductors with 4f electrons in the core, HSE06's gap was narrower than the measured one, mostly an edge of absorption, by 0.35 eV on average and by up to 0.6.", "The remaining notes are on the crystal's structure and ground state.", "Tb is calculated as trivalent, with its 4f electrons held in the core, so their moment and levels are left out. Its PAW file is pslibrary's, regenerated with an added f projector that was set by agreement with VASP."], "caution": "Some of these results are doubtful; see the notes after them.", "values": {"refractive_index_at_long_wavelengths": 2.87, "electronic_permittivity": 8.26, "refractive_index_at_589_nm": 3.19, "refractive_index_at_589_nm_by_polarisation": {"along a": 2.81, "along b": 3.19, "along c": 3.54}, "birefringence_at_long_wavelengths": 0.455, "birefringence_at_589_nm": 0.731, "abbe_number": null, "onset_of_direct_absorption_at_1_per_μm_eV": 2.67, "onset_above_band_gap_eV": 1.62, "onset_of_direct_absorption_at_10_per_μm_eV": 2.81, "direct_absorption_at_589_nm_per_μm": 0.064, "efficiency_of_an_ideal_solar_cell_0.5_μm_thick_by_direct_absorption_percent": 3.9}, "structure": {"cell": {"a": 7.911, "b": 3.918, "c": 7.863, "beta": 90.13}, "sites": [["Tb", "4e", 0.2249, 0.2116, 0.3709], ["S", "4e", 0.1315, 0.7385, 0.1256], ["S", "4e", 0.4967, 0.6604, 0.3897]], "relaxed_in": "r²SCAN", "starting_structure": "a calculated one from the Materials Project"}, "ground_state": {"method": "r²SCAN", "program": "our DFT code", "energy_above_hull_meV_per_atom": 0, "magnetic_order_without_4f_moments": "none"}, "notes_on_the_results": {"notes": ["Every transition is moved up by 0.49 eV, which makes the least direct gap 1.87 eV, as in HSE06. The band gap in HSE06 is 1.05 eV, and without phonons nothing is absorbed between the two.", "The transition across r²SCAN's least direct gap, at Γ, is forbidden or nearly so: its Kane energy 2|p|²/m is under 0.01 eV. The first transition at that point whose mean Kane energy is 1 eV or more lies 1.52 eV higher.", "Direct absorption that is under 1 per μm, but can still matter in a thick piece, begins at the least direct gap of 1.87 eV.", "Some polarisation reaches 1 per μm at 2.56 eV, and at 2.75 eV all of them do, a spread of 0.19 eV. The first polarisation lies at 31° from a and the last at 28° from a, 59° apart.", "Up to 9 eV, the mean ε₂, smoothed, has peaks of 7.6 at 3.2 eV and 12 at 6.1 eV.", "Light of 589 nm lies above the direct gap, so the index there is the real part of a complex one, which we haven't tested and which can change fast with the wavelength. The mean index rises by 0.4034 from 656 to 486 nm, for an Abbe number of 5.4, which doesn't count, since the crystal absorbs at or near those wavelengths.", "Sunlight (AM1.5G) offers 45.5 mA/cm² above the band gap of 1.05 eV, of which a film 500 nm thick on a mirror, with no reflection at its front, absorbs 6.0 by direct transitions. With only the radiative loss of a perfect absorber with that gap, a film's efficiency would be 3.9%. With so indirect a gap a real film also absorbs with a phonon's help, as silicon does, and could be far more efficient.", "The remaining notes are on the crystal's structure and ground state.", "At its size, the gap in r²SCAN is typically 20 to 40% too narrow, by our tests, and can be under half the real one."], "on_the_method": {"known_error": "We have no test with 4f electrons held in the core, and in our tests on 54 other crystals with direct gaps over 1.2 eV, it missed the refractive index measured below the gap by 3% on average."}}, "run_times": {"this_property": ["Our DFT code, HSE06 single point with band energies (12 atoms, 72 k-points, bands at 2 k-points): 2.4 min on 16 vCPUs (AMD EPYC).", "Our DFT code, r²SCAN single point with independent-particle optics, 2 runs (12 atoms, 150 k-points): 21 s (1 k-point for the optics, 38 empty bands) and 13 min (68 empty bands) on 4 vCPUs (AMD EPYC).", "Together these used 90 vCPU-minutes."]}}